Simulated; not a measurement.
{"formula": "ScI3", "space_group": "R-3", "property": "point defect", "of": {"defect": "interstitial Cu"}, "method": {"name": "HSE06 supercell at one k-point, with the atoms held where r²SCAN+rVV10 left them after a search in PBEsol, and corrected for its size", "program": "VASP 6.6.1, with our DFT code for the band gap and the permittivities, and pydefect 0.10.1 for the correction", "known_error": "Twelve levels of V to Ni in five semiconductors, none an oxide or halide, lay 0.2 eV too near the valence band on average and up to 0.75."}, "notes": ["Charges from +3 to −1 were calculated, in a supercell of 48 atoms whose images lie 12.9 Å apart. There, at one mean-value k-point, away from Γ, VASP relaxed twelve defect structures with PBEsol, and then, with r²SCAN+rVV10, the best at each charge that the defect held. A relaxation stops, often at its first step in the second functional, once it is predicted to gain under 4 meV more in the first or 8 meV in the second, and that gain is counted. One that runs out of steps may have up to 50 meV left. The size correction (after Kumagai and Oba) uses a static permittivity of 5.0 to 10.1 by axis.", "Only its likeliest places were calculated, so a lower one may have been missed.", "The remaining notes are on the crystal's structure and ground state.", "The gap of a halide in r²SCAN+rVV10 is typically 25 to 35% too narrow, by our tests.", "With spin–orbit coupling a gap in r²SCAN+rVV10 is usually too narrow, so it needn't be nearer the real one than the gap without."], "caution": "Some of these results are doubtful; see the notes after them.", "values": {"stable_charges": null, "transition_levels": null}, "structure": {"cell": {"a": 7.173, "c": 20.402}, "sites": [["Sc", "6c", 0, 0, 0.1664], ["I", "18f", 0.0007, 0.3459, 0.4182]], "relaxed_in": "r²SCAN+rVV10", "starting_structure": "a calculated one from the Materials Cloud three-dimensional crystals database, as copied in the data set Massive Atomic Diversity"}, "ground_state": {"method": "r²SCAN+rVV10", "program": "our DFT code", "energy_above_hull_meV_per_atom": 0, "magnetic_order": "none"}, "notes_on_the_results": {"notes": ["VASP then ran HSE06 on four of the defect's structures and on the perfect cell, with the atoms held. Those are the states that were stable in r²SCAN or might become so, with any other spin that lay lowest in PBEsol but that neither of the two could hold, and the hybrid hasn't tested any other charge. The valence-band top is the perfect cell's highest level, moved by r²SCAN's step from its k-point to the true top, and the gap of 3.0 eV is HSE06's by our DFT code. These values leave out spin–orbit coupling, which narrows the ground state's gap by 0.35 eV.", "Its levels in HSE06 aren't settled, since not every run finished soundly.", "Counting from the valence-band top, the study from r²SCAN+rVV10's energies, in the same gap, has (+2/+1) at 0.18 eV; (+1/0) at 2.44 eV. That study's energy at a charge of 0 isn't plain r²SCAN's, whose self-interaction tends to spread a carrier. The trapped electron's energy is taken from its orbital, as calculated in the same structure without that carrier.", "These further numbers aren't settled. By HSE06's own states, at +2, +1 and 0, (+1/0) lies 0.41 eV below the conduction-band bottom."]}, "run_times": {"this_property": ["Our DFT code, r²SCAN single point, 2 runs (8 atoms): 8 s (50 k-points) and 11 s (162 k-points) on 4 vCPUs (AMD EPYC).", "Our DFT code, r²SCAN single point with band energies, 3 runs (8 atoms, 50 k-points): from 12 s (bands at 19 k-points) to 16 s (bands at 41 k-points) on 4 vCPUs (AMD EPYC), summing to 41 s.", "Our DFT code, HSE06 single point with band energies (8 atoms, 50 k-points, bands at 3 k-points): 2.4 min on 16 vCPUs (Intel Xeon).", "Our DFT code, r²SCAN single point with band energies (8 atoms, 4×4×4 k-mesh, bands at 4 k-points): 8 s on 4 vCPUs (Intel Xeon).", "Our DFT code, r²SCAN DFPT Γ-point phonons, permittivity and Born charges with their ground state (8 atoms, 4×4×4 k-mesh, further k-points of its own for the field's response): 45 s on 16 vCPUs (Intel Xeon).", "pydefect, finite-size charge corrections, 20 runs: 2 to 4 s each on 4 vCPUs, summing to 55 s.", "Its runs, timed or not, include those on the perfect crystal, and the semilocal search for the defect's structures."]}}